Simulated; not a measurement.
{"material": "P4₂/nmc ZrO₂(101), distorted by relaxation, on Im-3m Fe(111)", "what": "A dielectric film's permittivity, and the inverse capacitance of its ideal interface, calculated in r²SCAN+rVV10", "check_against_measurements": "The interface capacitance from this method failed its check against measurements, so it is only an ideal, abrupt interface's and shouldn't be taken for a real device's. On six measured capacitors it did worse than guessing, being about 60 m²/F too low for two of amorphous Al₂O₃, for which sapphire stood in, and from 7 too low to 9 too high for the others. The permittivities were far better than guessing, but also missed the bars that were set beforehand: the static one through a few crystals with soft modes, and the electronic one narrowly.", "cell": {"method": "Both lattices are from r²SCAN+rVV10 in VASP, and the electrode is strained to fit the film. This is the pair's smallest fit, whose faces needn't be those that would grow. The learned potential PET-MAD, with D3's dispersion, relaxed 32 placings and chose the endings and how the two lie. The potential has no spin, so it held the electrode rigid, with stand-ins for any Fe or Co. r²SCAN+rVV10 in our DFT code then relaxed the stack to 0.01 eV/Å, within any symmetry that it nearly had, and with the electrode's last 3 Å held where that potential left it. In DFT the electrode started as a ferromagnet. It wasn't searched for unstable modes, and nothing tests whether the two would react.", "film": {"bulk_lattice_lengths_A": [3.596, 3.596, 5.201], "atoms": 96, "thickness_between_outer_atoms_A": 22.8, "plane_at_the_interface_before_relaxing": "4 O"}, "electrode": {"bulk_lattice_lengths_A": [2.855, 2.855, 2.855], "atoms": 36, "thickness_between_outer_atoms_A": 8.9, "plane_at_the_interface_before_relaxing": "3 Fe", "strain_in_the_plane": "+4.4% and +2.8%"}, "shortest_distance_across": "1.93 Å, from the electrode's Fe to the film's O"}, "warnings": ["Some of these results are doubtful; see the notes after them."], "with_frozen_ions": {"method": "r²SCAN+rVV10, with electrons and then holes drawn in by a charged sheet over the film. The ions are frozen.", "program": "our DFT code", "no_value": "The gate changed the filling of the film's own levels by more than our limit, which is 2% of the added carriers, with both electrons and holes. That says nothing of a real stack's leakage, since this functional's gaps are too narrow and the levels may belong to the film's cut faces."}, "bulk_crystal": {"method": "The dielectric response of the film's bulk crystal in r²SCAN+rVV10, along the film's normal, at 0 K and in a fixed cell", "program": "our DFT code", "known_error": "Against measurements, the electronic value was 5% too high on average (41 crystals). The static one was a median of 5% off (43), but up to 60% too high where a mode is soft, and over three times too high in rutile.", "warnings": ["Some of these results are doubtful; see the notes after them."], "pressure_at_this_lattice_GPa": -0.3, "static_permittivity": 49.9, "electronic_permittivity": 5.11, "notes_on_the_results": {"warnings": ["The static dielectric tensor may be off by 0.1% because a polar mode is soft. Rerun with .accuracy('high') and without any SCF tolerance, then compare the two tensors."]}}, "structure": {"about": "As relaxed above. The first 96 atoms are the film's.", "cell_in_the_plane_A": [[-7.192, 0.0], [-3.596, -6.323]], "symbols": "O O Zr Zr O O O O Zr Zr O O O O Zr Zr O O O O Zr Zr O O O O Zr Zr O O O O Zr Zr O O O O Zr Zr O O O O Zr Zr O O O O Zr Zr O O O O Zr Zr O O O O Zr Zr O O O O Zr Zr O O O O Zr Zr O O O O Zr Zr O O O O Zr Zr O O O O Zr Zr O O Fe Fe Fe Fe Fe Fe Fe Fe Fe Fe Fe Fe Fe Fe Fe Fe Fe Fe Fe Fe Fe Fe Fe Fe Fe Fe Fe Fe Fe Fe Fe Fe Fe Fe Fe Fe", "positions_A": "-5.45 -2.43 38.63; -7.23 -5.92 38.42; -7.20 -3.61 37.69; -5.43 -0.55 37.81; -5.42 -4.50 37.12; -7.24 -1.74 36.87; -5.44 -0.33 35.72; -7.22 -3.87 35.47; -7.22 -1.57 34.82; -5.42 -4.77 34.88; -5.42 -2.44 34.24; -7.23 -6.00 33.97; -5.43 -4.57 32.78; -7.22 -1.82 32.49; -7.23 -5.84 31.89; -5.43 -2.69 31.91; -5.43 -0.37 31.30; -7.22 -3.96 31.01; -5.42 -2.51 29.83; -7.23 -6.10 29.54; -7.23 -3.79 28.94; -5.43 -0.64 28.95; -5.44 -4.65 28.35; -7.21 -1.92 28.06; -5.38 -0.45 26.89; -7.23 -4.06 26.56; -7.28 -1.76 25.99; -5.43 -4.92 25.98; -5.45 -2.56 25.39; -7.21 0.12 25.14; -5.21 -4.66 23.94; -7.31 -1.98 23.66; -7.36 -6.11 23.00; -5.54 -2.84 23.05; -5.53 -0.65 22.41; -7.21 -4.18 22.28; -5.43 -2.88 21.00; -7.22 -0.03 20.31; -7.28 -4.00 20.17; -5.45 -1.01 19.95; -5.60 -5.01 19.35; -6.72 -2.42 18.89; -4.86 -0.41 18.05; -7.14 -4.43 16.94; -7.39 -2.24 16.95; -5.35 -5.48 17.15; -5.49 -2.31 16.18; -7.11 -0.16 16.56; -1.86 -2.43 38.63; -3.63 -5.92 38.42; -3.61 -3.61 37.69; -1.84 -0.55 37.81; -9.02 -4.50 37.12; -3.64 -1.74 36.87; -1.84 -0.33 35.72; -3.62 -3.87 35.47; -3.63 -1.57 34.82; -9.02 -4.77 34.88; -1.83 -2.44 34.24; -3.63 -6.00 33.97; -9.02 -4.57 32.78; -3.63 -1.82 32.48; -3.63 -5.84 31.89; -1.83 -2.69 31.91; -1.83 -0.37 31.30; -3.63 -3.96 31.02; -1.83 -2.51 29.84; -3.63 -6.10 29.53; -3.64 -3.79 28.94; -1.84 -0.64 28.95; -9.03 -4.64 28.35; -3.62 -1.92 28.06; -1.83 -0.48 26.88; -3.65 -4.05 26.60; -3.65 -1.75 26.00; -9.05 -4.91 26.01; -1.87 -2.63 25.39; -3.55 0.11 25.06; -9.04 -4.81 23.94; -3.65 -2.04 23.51; -3.67 -6.01 23.07; -1.86 -2.94 23.00; -1.87 -0.41 22.37; -3.35 -4.26 21.96; -8.63 -2.55 21.02; -3.81 0.11 20.71; -3.76 -4.13 19.92; -2.02 -0.80 20.11; -9.01 -4.48 19.22; -3.61 -2.16 19.37; -1.76 -1.00 18.11; -3.86 -4.15 17.67; -3.72 -1.92 17.09; -9.22 -5.08 16.99; -2.02 -3.01 16.51; -2.78 -0.46 15.86; -7.78 -3.01 6.00; -1.79 -0.91 6.79; -2.99 -3.01 7.58; -7.78 -3.01 8.37; -1.78 -0.90 9.20; -2.97 -3.01 9.99; -7.75 -2.99 10.84; -1.76 -0.88 11.64; -2.93 -3.01 12.37; -7.66 -2.95 13.35; -1.80 -0.79 14.08; -2.55 -3.10 14.66; -4.19 -0.91 6.00; -8.98 -5.12 6.79; -6.58 -0.91 7.58; -4.19 -0.91 8.37; -8.97 -5.12 9.16; -6.57 -0.90 9.99; -4.16 -0.91 10.81; -8.95 -5.11 11.53; -6.56 -0.86 12.39; -4.17 -0.95 13.25; -8.99 -5.18 13.88; -6.50 -0.75 14.73; -4.19 -5.12 6.00; -5.39 -3.01 6.79; -6.58 -5.12 7.58; -4.19 -5.12 8.37; -5.38 -3.01 9.22; -6.56 -5.11 10.02; -4.17 -5.11 10.83; -5.36 -3.01 11.69; -6.57 -5.11 12.46; -4.19 -5.04 13.32; -5.25 -2.97 14.29; -6.91 -4.98 14.87"}, "notes_on_the_results": {"warnings": ["In the film's middle, bonds have changed by 0.06 Å rms and the spacing by +0.4%. So it is no longer quite the named crystal."]}, "run_times": ["structure search with the learned potential PET-MAD and D3 (132 atoms): 245 s on 16 vCPUs (AMD EPYC).", "r²SCAN+rVV10 relaxation of the stack in our DFT code (132 atoms): 2,424 s on 32 vCPUs (AMD EPYC).", "r²SCAN+rVV10 gating of the stack with frozen ions in our DFT code, 2 runs (132 atoms): 2,295 to 2,426 s each on 32 vCPUs (AMD EPYC).", "r²SCAN+rVV10 dielectric response of the bulk crystal in our DFT code (6 atoms): 16 s on 16 vCPUs (AMD EPYC)."]}